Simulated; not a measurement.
{"formula": "Fe2Pd2Au", "space_group": "C2/m", "property": "magnetic moments under pressure", "method": {"name": "r²SCAN, from cells of slightly less and more volume with the shape and atoms relaxed, at 0 K", "program": "dft", "known_error": "In our tests of r²SCAN on three strongly magnetic metals, the net moment's fall with pressure was within 12% of the measured one in two of them, but three times too small in YFe₂, and in 29 crystals whose d ln m/d ln V was 1 or more, another meta-GGA found no magnetic order in half, and typically differed by a factor of two in the rest."}, "notes": ["The values leave out spin–orbit coupling.", "The remaining notes are on the crystal's structure and ground state.", "r²SCAN puts the magnetic metals Cr, Fe and Co too low in energy beside many of their compounds, so one that has been made can seem unstable, most of all where that element is among its competing phases.", "r²SCAN can give a metal moments that are too large, or that the real one lacks, and can choose the wrong order."], "structure": {"cell": {"a": 8.241, "b": 4.052, "c": 5.682, "beta": 129.81}, "sites": [["Fe", "4i", 0.4177, 0, 0.2279], ["Pd", "4i", 0.2073, 0, 0.6304], ["Au", "2a", 0, 0, 0]], "relaxed_in": "r²SCAN", "starting_structure": "a calculated one from the Alexandria database"}, "values": {"log_moment_slope_with_log_volume": 0.3, "hydrostatic_bulk_modulus_GPa": 168}, "ground_state": {"method": "r²SCAN", "program": "dft", "energy_above_hull_meV_per_atom": 43, "magnetic_order": "ferromagnetic"}, "notes_on_the_results": {"notes": ["With 2% less and more volume (steps of 0.02 in ln V), and the shape and atoms relaxed, in the same magnetic order, the pressure changes by +3.54 and −3.19 GPa, which is a bulk modulus of 168 GPa. Each 1% of volume changes a by 0.32%, b by 0.32% and c by 0.29%, and the angles too.", "The integral of the spin density's size, which is 1.57 μB per atom, changes by −0.61% when squeezed and by +0.59% when stretched, so d ln m/d ln V is 0.30. The net moment changes by −0.040 and +0.039 μB per formula unit."]}, "run_times": {"this_property": ["r²SCAN relaxation in a fixed cell, 7 runs (5 atoms, 1,296 k-points, spin-polarised): from 19 s (1 step) to 85 s (4 steps) on 16 vCPUs (Intel Xeon), summing to 4.3 min."]}}